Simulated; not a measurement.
{"formula": "KNaCe2Se4", "space_group": "P2/m", "property": "magnetic ordering temperature, exchange couplings and magnons", "method": {"name": "r²SCAN+rVV10 fit to collinear orders' energies, with a classical Monte Carlo", "program": "The DFT code and UppASD 6.0.2", "known_error": "Our tests had too few crystals with such spins to give its error."}, "notes": ["These values belong to the calculated collinear order, which may well not be the real one, and another order would have others.", "The Curie–Weiss temperature is much rougher than an ordering temperature, and can have the wrong sign where couplings compete.", "With the same couplings, quantum spins S would have mean-field and Curie–Weiss temperatures (S + 1)/S times as large as these classical ones.", "An element's sites are numbered as they come in the structure.", "The remaining notes are on the crystal's structure and ground state.", "r²SCAN leaves the 4f electron of trivalent Ce at the Fermi level, which can make an insulator a metal. A partly filled 4f shell has several states in r²SCAN, and a calculation can end in one that is up to 0.1 eV per atom above the lowest.", "r²SCAN+rVV10 can choose the wrong magnetic order, or give one to a crystal that really has none."], "caution": "Some of these results are doubtful; see the notes after them.", "structure": {"cell": {"a": 7.521, "b": 4.341, "c": 7.653, "beta": 109.2}, "sites": [["K", "1a", 0, 0, 0], ["Na", "1e", 0.5, 0.5, 0], ["Ce", "1f", 0, 0.5, 0.5], ["Ce", "1g", 0.5, 0, 0.5], ["Se", "2m", 0.2461, 0, 0.7271], ["Se", "2n", 0.2622, 0.5, 0.2777]], "relaxed_in": "r²SCAN+rVV10", "starting_structure": "a calculated one from the Alexandria database"}, "values": {"neel_temperature_K": null}, "ground_state": {"method": "r²SCAN+rVV10", "program": "dft", "energy_above_hull_meV_per_atom": 15, "magnetic_order": "antiferromagnetic", "kind_of_order_is_decided_in_this_method": false}, "notes_on_the_results": {"notes": ["Those differ slightly, which adds to the error of any difference between the runs, and can by itself fail a check.", "The fit is too poor for any of the figures below to be given as a value. Such a misfit comes from couplings of more than two spins, from orbitals that are filled differently in different orders, or from longer couplings than could be fitted.", "The couplings are from the energies of collinear orders, with the relaxed crystal held. 34 runs were made, in cells of up to 32 atoms, of which 1 is left out, for moments that changed their sizes or directions. The k-meshes have 24 to 80 points.", "They are fitted to E = −Σ J e·e over pairs of unit vectors, so a positive J favours parallel spins. There are 7 couplings, out to 7.6 Å, which take in those of longer bonds. Of the couplings, 6 are too small to tell from none, and taken as none. The fit has no separate term for 2 bonds within that reach, the shortest at 7.65 Å, so their couplings are either missing or taken in by others. The model lacks a coupling between spins two steps apart along a row of neighbours, at 8.7 Å. The fit misses the energies by 4.3 meV per spin, where those energies span 17 meV per spin. The spins are Ce1 1.0 and Ce2 1.0 μB, by the orders' net moments. Spin–orbit coupling is left out, and the functional describes the f moments of Ce badly, so what follows may be far from the truth.", "The chief couplings in meV, each with the first atom's number of such neighbours and how their spins lie: Ce1–Ce2 +0.73 (4 at 7.65 Å, half opposed).", "All of one atom's couplings add up to: Ce1 0.00, Ce2 0.00 meV. In such a sum each counts as positive where it favours this order. In the model, parallel spins lie 1.5 meV per spin below this order, with the structure held.", "Cooled in UppASD, the model ends in a spiral or canted state, 1.5 meV per spin below this order. In that state the Ce1–Ce2 pairs at 7.65 Å that are opposed in this order have a mean cosine of +1.00. The gain is under twice what the fit misses its own energies by, so it doesn't show which state is really lower.", "In a classical Monte Carlo (UppASD) the cooled state orders at 4.8 K, against 11 K in mean field. That state isn't the collinear order that was calculated. In one direction its order has next to no stiffness, since its layers or chains are hardly coupled or since couplings cancel, and a lone layer or chain of such spins never quite orders. So the Monte Carlo's figure is only an estimate: the temperature at which the order spreads across the finite sample that was simulated, or across one of its layers. Whether and where the real crystal orders would depend on its anisotropy and on quantum fluctuations, which are left out. The Curie–Weiss temperature is +11 K for these classical spins.", "The remaining notes are on the crystal's structure and ground state.", "The magnetic order is undecided, since the lowest states are too close to rank with confidence.", "The gap depends on the order: in r²SCAN+rVV10 and on the same k-points, another state, with a net moment of 2.0 μB per formula unit, has a gap that is 0.07 eV narrower.", "Beside the open 4f shell of trivalent Ce, the gap in r²SCAN+rVV10 usually opens at the 4f levels, and one of this size was typically a third of HSE06's in our tests."]}, "run_times": {"this_property": ["r²SCAN+rVV10 single point, 28 runs (spin-polarised): from 74 s (16 atoms, 40 k-points) to 33 min (32 atoms, 24 k-points) on 16 vCPUs, summing to 2.6 h.", "r²SCAN+rVV10 single point, 2 runs (8 atoms, 80 k-points, spin-polarised): 1.7 to 2.2 min each on 4 vCPUs (Intel Xeon).", "r²SCAN+rVV10 single point, 4 runs (spin-polarised): from 29 s (16 atoms, 48 k-points) to 77 s (32 atoms, 24 k-points) on 16 vCPUs (Intel Xeon), summing to 3.3 min.", "r²SCAN+rVV10 single point, with its SCF unconverged (32 atoms, 24 k-points, spin-polarised): 9.2 min on 16 vCPUs (Intel Xeon).", "UppASD, classical Heisenberg Monte Carlo temperature scan with the model's ground state (4 spins and 8 couplings per cell, supercells of some thousands of spins): 56 s on 16 vCPUs (AMD EPYC).", "Together these used 45 vCPU-hours."]}}